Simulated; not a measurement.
{"formula": "GaAlN2", "space_group": "Pmc2_1", "property": "second-order optical susceptibility", "method": {"name": "r²SCAN perturbation theory to third order, for the electrons at low frequency with the ions held", "program": "The DFT code for the response for the crystal's structure, with our own scripts for the figures over directions", "known_error": "In our tests on 17 crystals with gaps over 1.5 eV in r²SCAN, a main entry was typically 15% from the one measured with infrared light and at worst 3 times it, in NaNO₂, and small entries were far rougher."}, "notes": ["The response has local fields but no excitons, and keeps r²SCAN's own gap, which is about 3.6 eV on its k-mesh, though a mesh can miss the band edges.", "d is half of χ⁽²⁾, in Voigt's notation with x, y and z along a, b and c. Symmetry, and Kleinman's at low frequency, gives the entries that aren't listed, and all change sign in the inverted crystal.", "A powder's d is Kurtz and Perry's root mean square over orientations, which ignores phase matching. The largest d is a size, without its sign.", "Miller's ratio is the powder's d over the cube of the mean linear susceptibility.", "The remaining notes are on the crystal's structure and ground state.", "The gap in r²SCAN is typically 20 to 30% too narrow, by our tests."], "values": {"powder_d_pm_per_V": 1.03, "largest_d_with_pump_and_harmonic_polarised_alike_pm_per_V": 1.4, "light_polarised_for_that_d": "at θ = 56° from z and φ = 90° from x", "d_pm_per_V": {"d32": -1.23, "d31": -0.88, "d33": 0.15}, "refractive_indices_for_light_polarised": {"along a": 2.174, "along b": 2.172, "along c": 2.209}, "miller_ratio_pm_per_V": 0.019}, "structure": {"cell": {"a": 3.145, "b": 5.438, "c": 5.093}, "sites": [["Ga", "2a", 0, 0.1683, 0], ["Al", "2b", 0.5, 0.3342, 0.4995], ["N", "2a", 0, 0.1734, 0.385], ["N", "2b", 0.5, 0.3404, 0.8712]], "relaxed_in": "r²SCAN", "starting_structure": "an ordered model of a disordered alloy, made by putting other elements into a structure from the Materials Project or the Crystallography Open Database and relaxing it with the learned potential PET-OMat"}, "ground_state": {"method": "r²SCAN", "program": "dft", "energy_above_hull_meV_per_atom": 3, "magnetic_order": "none"}, "notes_on_the_results": {"notes": ["The structure was relaxed with older ones."]}, "run_times": {"this_property": ["r²SCAN DFPT Raman tensors and χ⁽²⁾ with their ground state (8 atoms, 45 k-points, further k-points of its own for the field's response): 51 s on 16 vCPUs (Intel Xeon)."]}}